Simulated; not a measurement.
{"formula": "LaYPt2Si2", "space_group": "P-3m1", "property": "electric field gradients and quadrupole couplings", "method": {"name": "r²SCAN", "program": "dft", "known_error": "These runs use's own PAW data, which differ from the ground state's."}, "notes": ["The gradients are for atoms at rest. Vzz is the tensor's principal value of largest size. A coupling is the size of eQVzz/h, for the isotope's tabulated quadrupole moment Q (Stone, IAEA, INDC(NDS)-0833, 2021).", "Spin–orbit coupling is left out, which can move the gradients at and beside Pt. In our tests it moved some heavy elements' by next to nothing, and Bi's in Bi₂Se₃ by over half.", "We haven't compared a gradient at Pt with measurement, so the known error doesn't cover it."], "caution": "Some of these results are doubtful; see the notes after them.", "structure": {"cell": {"a": 4.165, "c": 8.456}, "sites": [["La", "1a", 0, 0, 0], ["Y", "1b", 0, 0, 0.5], ["Pt", "2d", "1/3", "2/3", 0.2658], ["Si", "2d", "1/3", "2/3", 0.7387]], "relaxed_in": "r²SCAN", "starting_structure": "a calculated one from the Alexandria database"}, "values": {"sites": {"La": {"Vzz_1e21_V_per_m2": -9.62, "asymmetry": 0.0, "isotope": "139La", "quadrupole_coupling_size_MHz": 47.9, "highest_NQR_line_MHz": 10.3}, "Y": {"Vzz_1e21_V_per_m2": -2.74, "asymmetry": 0.0}, "Pt": {"Vzz_1e21_V_per_m2": 25.8, "asymmetry": 0.0, "Vzz_axis": "along c"}, "Si": {"Vzz_1e21_V_per_m2": 1.53, "asymmetry": 0.0}}}, "ground_state": {"method": "r²SCAN", "program": "dft", "energy_above_hull_meV_per_atom": 32, "magnetic_order": "none"}, "notes_on_the_results": {"notes": ["By Löwdin's projections in the DFT code, Pt's d orbitals hold 8.98 electrons, and dxy + dx²−y² − (dxz + dyz)/2 − dz² is −0.13, with z along the axis of Vzz. These counts move charge from anions to cations, so they compare only between sites with like neighbours, and to about 0.03 electron. A positive imbalance makes Vzz more positive, but uneven p orbitals, which aren't counted, often outweigh it.", "The gradient at Pt is what is left of large parts that cancel.", "At La, Y and Si, a coarser mesh of k-points may change the gradient by up to a quarter, or by 0.04 × 10²¹ V/m² where it is small."]}, "run_times": {"this_property": ["r²SCAN single point with electric field gradients (6 atoms, 4,000 k-points): 1.9 min on 4 vCPUs (Intel Xeon).", "r²SCAN single point with electric field gradients on a coarser k-mesh as a check (6 atoms, 1,800 k-points): 17 s on 4 vCPUs (Intel Xeon).", "r²SCAN single point (6 atoms, 882 k-points): 20 s on 4 vCPUs (AMD EPYC).", "Together these used 10 vCPU-minutes."]}}